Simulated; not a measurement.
{"property": "core-level binding energies and their shifts (XPS)", "surface": "bare CoSi₂(111), ending in a Si–Co–Si trilayer", "species": "AlHMe2 (hydridodimethylaluminium), after a reaction on the surface. It is split into CH3Al (bonded to the surface's Co and Si), H (bonded to the surface's Co and Si) and CH3 (bonded to the surface's Si). Within the adsorbate 1 Al–H and 1 Al–C bonds opened.", "structure_from": "r²SCAN+rVV10 in our DFT code relaxed it, after a search with a learned potential. That search was for the whole adsorbate and met this product on the way, so other products may lie lower, and the barrier to it wasn't calculated. In that functional it lies at -3.64 eV from the clean slab and the free adsorbate.", "series": ["Core levels of the products of the adsorption of compounds of Al on bare CoSi₂(111), ending in a Si–Co–Si trilayer, changing the ligands", "Core levels of the products of the adsorption of AlHMe2 on bare silicides and aluminides, changing the compound"], "slab": "The slab was cut from the bulk crystal, with 3 Si–Co–Si trilayers. The lowest is held at the bulk's places. Here its cell has 54 Si, 27 Co, Al, 7 H and 2 C in all, on 1.10 nm², which makes 0.91 of the added species per nm².", "definition": "A binding energy is the energy that takes one electron out of that atom's core shell, with the other electrons relaxed and the nuclei held, as in the main line of an X-ray photoelectron spectrum (XPS). It counts from the Fermi level. For a shift from a gas, the clean face's work function is added. A shift is this line less the other, so that a positive one is a higher binding energy. Its initial-state part is the change in the depth of the shell's Kohn–Sham level without a hole, and its final-state part is the rest, which is negative where the hole is better screened. Satellites, multiplets and vibrations are left out.", "method": "Plane-wave PAW DFT in VASP 6.6.1, in r²SCAN, RPBE and PBEsol, all on that one structure, with a cutoff of 450 eV, real-space projectors, Gaussian smearing of 0.15 eV, a shifted 3×3 mesh, and the Coulomb kernel cut off across the vacuum. The PAW files are Si_GW, Co, Al_GW, H and C. Each energy is the difference of two self-consistent total energies, with and without the hole (ΔSCF). The hole is spherical and has no spin, and the rest of the core is frozen. The runs have no spin. The electron goes to the Fermi level. Our own classical correction, for a charge and its mirror image with the calculated dipole, takes out the repulsion of the hole's periodic images. Charges are Bader's, from critic2, and count the hole's own. They're only a rough guide to a shift, since a hole makes its atom's basin swell, and the border between two atoms of one element moves easily. So a species' gain of Bader electrons overstates what the hole draws from the slab, most of all where its atom is bonded to the surface. A bond here is a distance within about 0.4 Å of the sum of two covalent radii. For H that is 0.3 Å, so a line's fragment may be named without an H that bridges to the surface.", "scale": "The calculation gives only differences, so each functional is made to match one measured line of each element, which no shift depends on: Al 2p3/2 at 72.7 eV from the Fermi level in aluminium (as given by Preobrajenski et al., 2021); C 1s at 290.84 eV in CH4 gas (as given by Wang and Chong, 2025); Co 2p3/2 at 778.06 eV from the Fermi level in CoTe₂ (as given by Shelke et al., 2025); Si 2p3/2 at 107.1 eV in SiH4 gas (our estimate from the 107.3 eV that Ozaki et al., 2016 give for Si 2p, which we take for the doublet's centre).", "known_errors": "Our lab check was on faces of metals, clean and with atoms or small molecules. r²SCAN missed 19 measured shifts of the substrate's own top atoms by 0.07 eV on average, or 20% of their mean size (RPBE by 0.06 eV and PBEsol by 0.06 eV), and by 0.1 at most, and had the right sign in 15 of the 15 of 0.2 eV or more. It missed 34 binding energies by 0.20 eV on average, or 0.05% (RPBE by 0.26 eV and PBEsol by 0.27 eV), and by 0.7 at most. In a change of those from one species or surface to another it missed by 0.29 eV, or 23% of the changes' mean size. That met our own marks. It had no case like this one, with such a species on this sort of substrate, so these values' errors may be larger. The scale of Al and Co is set in a metallic crystal, and carries over to other materials less well. On such scales r²SCAN's binding energies of gases were off from measurements by -0.1 to +0.1 eV for Sn, -1.2 to -0.3 eV for Ti, -1.1 to -0.3 eV for Cr, +0.3 to +0.4 eV for Fe and +0.2 to +0.9 eV for Co (at most 0.3%), and no other element was tested. A distance between such a line and another element's has that error too, and shifts between like compounds should be surer. On the molecules by which we chose the PAW files, r²SCAN's shifts differed on average from those of all-electron PySCF, whose whole core relaxes, by 0.15 eV for Al (6%; 6 molecules; 0.09 eV in the final-state part alone), 0.05 eV for C (1%; 10 molecules; 0.03 eV in the final-state part alone), 0.04 eV for Co (5%; 2 molecules; 0.17 eV in the final-state part alone) and 0.18 eV for Si (7%; 6 molecules; 0.11 eV in the final-state part alone). In tests on Al, Cu or Ru, a line moved by 0.02 eV on average and 0.07 at most with the holes twice as far apart, at the same coverage (6 holes, in PBEsol); by 0.01 eV on average and 0.02 at most with a finer k-mesh (6 holes, in PBEsol); by 0.04 eV on average and 0.14 at most with a cutoff of 600 eV and exact projectors (6 holes, in r²SCAN). At the top of a tall species the holes' distance moved one by 0.11 eV. No thicker slab of a metal was tested. No shift of a surface species from a free molecule was checked against measurements, and such a one also has the error of the face's vacuum level. The lines are for this coverage, and include the field of the species in the other cells. In three PBEsol tests outside metals, a quarter of the coverage moved a line by 0.14 to 0.37 eV, or 14 to 27% of the species' change to the vacuum level. A line also depends on its structure: bonds 0.02 Å shorter moved one molecule's Hf 4f by 0.22 eV.", "not_calculated": "The lines of 1 further sort of atom in or beside the species.", "substrate": {"about": "Its own lines are of a hole in a supercell of 81 atoms of the bulk crystal, at the slab's calculated lattice. The scales' crystals have lattices of their own, so even a pure metal's line can differ a little from the one that sets its scale.", "binding_energy_eV": {"Co 2p3/2": {"r²SCAN": 778.54, "RPBE": 778.61, "PBEsol": 778.59}, "Si 2p3/2": {"r²SCAN": 99.39, "RPBE": 99.5, "PBEsol": 99.58}}, "clean_face's_work_function_eV": {"r²SCAN": 5.29, "RPBE": 5.06, "PBEsol": 5.2}, "work_function_with_the_species_in_r²SCAN_eV": 4.85}, "lines": [{"line": "Al 2p3/2", "atom": "Al1", "which_is": "Al in CH3Al, bonded to C, and to 3 Si and 3 Co of the surface", "atoms_like_it_with_itself": 1, "bond_lengths_ang": {"C": [1.95], "surface Si": [2.52, 2.57, 2.58], "surface Co": [2.7, 2.7, 2.72]}, "height_over_the_clean_face's_outermost_heavy_atom_ang": 1.2, "binding_energy_eV": {"r²SCAN": 72.64, "RPBE": 72.69, "PBEsol": 72.71}, "shifts": [{"from": "free AlHMe2's Al bonded to H and 2 C", "eV": {"r²SCAN": -1.87, "RPBE": -2.0, "PBEsol": -1.87}, "initial-state_part_in_r²SCAN_eV": 1.51, "final-state_part_in_r²SCAN_eV": -3.38}], "in_r²SCAN": {"bader_charge_without_and_with_the_hole_e": [2.07, 0.86], "species'_gain_of_bader_electrons_with_the_hole": 2.05, "correction_for_the_hole's_images_already_included_eV": -0.01}}, {"line": "C 1s", "atom": "C2", "which_is": "C in CH3, bonded to 3 H, and to Si of the surface", "atoms_like_it_with_itself": 1, "bond_lengths_ang": {"H": [1.09, 1.09, 1.09], "surface Si": [1.89]}, "height_over_the_clean_face's_outermost_heavy_atom_ang": 1.9, "binding_energy_eV": {"r²SCAN": 283.21, "RPBE": 283.31, "PBEsol": 283.34}, "shifts": [{"from": "free AlHMe2's C bonded to 3 H and Al", "eV": {"r²SCAN": -1.16, "RPBE": -1.28, "PBEsol": -1.21}, "initial-state_part_in_r²SCAN_eV": 1.45, "final-state_part_in_r²SCAN_eV": -2.61}], "in_r²SCAN": {"bader_charge_without_and_with_the_hole_e": [-0.72, -1.37], "species'_gain_of_bader_electrons_with_the_hole": 0.42, "correction_for_the_hole's_images_already_included_eV": -0.03}}, {"line": "C 1s", "atom": "C3", "which_is": "C in CH3Al, bonded to 3 H and Al", "atoms_like_it_with_itself": 1, "bond_lengths_ang": {"H": [1.09, 1.09, 1.09], "Al": [1.95]}, "height_over_the_clean_face's_outermost_heavy_atom_ang": 3.1, "binding_energy_eV": {"r²SCAN": 283.03, "RPBE": 283.18, "PBEsol": 283.23}, "shifts": [{"from": "free AlHMe2's C bonded to 3 H and Al", "eV": {"r²SCAN": -1.33, "RPBE": -1.41, "PBEsol": -1.32}, "initial-state_part_in_r²SCAN_eV": 0.77, "final-state_part_in_r²SCAN_eV": -2.1}], "in_r²SCAN": {"bader_charge_without_and_with_the_hole_e": [-0.73, -1.35], "species'_gain_of_bader_electrons_with_the_hole": 0.47, "correction_for_the_hole's_images_already_included_eV": -0.16}}, {"line": "Co 2p3/2", "atom": "Co4", "which_is": "surface Co bonded to H and 7 Si, and to Al of the species", "atoms_like_it_with_itself": 1, "bond_lengths_ang": {"H": [1.59], "Si": "2.27 to 2.48", "species Al": [2.7]}, "height_over_the_clean_face's_outermost_heavy_atom_ang": -0.4, "binding_energy_eV": {"r²SCAN": 778.52, "RPBE": 778.57, "PBEsol": 778.57}, "shifts": [{"from": "the substrate's own line", "eV": {"r²SCAN": -0.02, "RPBE": -0.04, "PBEsol": -0.03}, "initial-state_part_in_r²SCAN_eV": 0.14, "final-state_part_in_r²SCAN_eV": -0.16}], "in_r²SCAN": {"bader_charge_without_and_with_the_hole_e": [-0.91, -0.64], "correction_for_the_hole's_images_already_included_eV": 0.0}}, {"line": "Si 2p3/2", "atom": "Si5", "which_is": "surface Si bonded to 3 Co and 2 Si, and to Al of the species", "atoms_like_it_with_itself": 3, "bond_lengths_ang": {"Co": [2.18, 2.24, 2.27], "Si": [2.51, 2.58], "species Al": [2.57]}, "height_over_the_clean_face's_outermost_heavy_atom_ang": 0.0, "binding_energy_eV": {"r²SCAN": 98.73, "RPBE": 98.85, "PBEsol": 98.98}, "shifts": [{"from": "the substrate's own line", "eV": {"r²SCAN": -0.66, "RPBE": -0.65, "PBEsol": -0.6}, "initial-state_part_in_r²SCAN_eV": -0.45, "final-state_part_in_r²SCAN_eV": -0.21}], "in_r²SCAN": {"bader_charge_without_and_with_the_hole_e": [0.19, -0.66], "range_of_the_like_atoms'_initial-state_shifts_from_this_one_eV": [-0.04, 0.02], "correction_for_the_hole's_images_already_included_eV": 0.0}}, {"line": "Si 2p3/2", "atom": "Si6", "which_is": "surface Si bonded to H, 3 Co and 3 Si", "atoms_like_it_with_itself": 1, "bond_lengths_ang": {"H": [1.69], "Co": [2.23, 2.24, 2.3], "Si": [2.58, 2.58, 2.59]}, "height_over_the_clean_face's_outermost_heavy_atom_ang": 0.0, "binding_energy_eV": {"r²SCAN": 98.96, "RPBE": 99.06, "PBEsol": 99.17}, "shifts": [{"from": "the substrate's own line", "eV": {"r²SCAN": -0.43, "RPBE": -0.44, "PBEsol": -0.4}, "initial-state_part_in_r²SCAN_eV": -0.22, "final-state_part_in_r²SCAN_eV": -0.21}], "in_r²SCAN": {"bader_charge_without_and_with_the_hole_e": [0.79, -0.23], "correction_for_the_hole's_images_already_included_eV": 0.0}}, {"line": "Co 2p3/2", "atom": "Co7", "which_is": "surface Co bonded to 7 Si, and to Al of the species", "atoms_like_it_with_itself": 2, "bond_lengths_ang": {"Si": "2.24 to 2.36", "species Al": [2.72]}, "height_over_the_clean_face's_outermost_heavy_atom_ang": -0.6, "binding_energy_eV": {"r²SCAN": 778.27, "RPBE": 778.34, "PBEsol": 778.33}, "shifts": [{"from": "the substrate's own line", "eV": {"r²SCAN": -0.27, "RPBE": -0.27, "PBEsol": -0.26}, "initial-state_part_in_r²SCAN_eV": -0.15, "final-state_part_in_r²SCAN_eV": -0.12}], "in_r²SCAN": {"bader_charge_without_and_with_the_hole_e": [-1.14, -0.83], "range_of_the_like_atoms'_initial-state_shifts_from_this_one_eV": [0.0, 0.11], "correction_for_the_hole's_images_already_included_eV": 0.0}}], "agreement_of_the_functionals": {"shifts_whose_sign_they_agree_on": 6, "shifts_whose_sign_they_disagree_on": 0, "other_shifts_within_0.1_eV_of_zero_in_one_or_more": 1, "their_mean_span": "0.07 eV, or 8% of the shifts' mean size"}, "clean_face's_top_atoms'_binding_energies_in_r²SCAN_eV": ["Si bonded to 3 Co and 3 Si, 0.0 Å deep: 98.54", "Co bonded to 7 Si, 0.7 Å deep: 778.24", "Si bonded to 4 Co and 3 Si, 1.4 Å deep: 99.23", "Si bonded to 4 Co, 2.9 Å deep: 99.33"], "structure": {"about": "In Å, with z along the outward normal. The atoms with lines are numbered, and the rest of the species and the slab's nearest atoms follow.", "cell_ang": [[11.259, 0.0, 0.0], [-5.629, 9.75, 0.0], [0.0, 0.0, 22.0]], "atoms": ["Al1 0.00 0.00 0.00", "C2 -3.83 -2.12 0.72", "C3 -0.03 0.10 1.95", "Co4 0.01 2.16 -1.61", "Si5 -1.98 1.15 -1.18", "Si6 0.01 4.43 -1.22", "Co7 -1.77 -0.98 -1.82", "H 0.98 0.08 2.36", "H -0.58 -0.75 2.37", "H -0.52 1.02 2.29", "H -3.83 -1.10 1.10", "H -4.74 -2.63 1.05", "H -2.96 -2.65 1.12", "H 0.02 3.02 -0.28", "Si -3.74 -2.10 -1.17", "Co -3.76 2.24 -1.82", "Co -1.86 5.48 -1.83", "Co 1.87 5.45 -1.94", "Si 0.00 -2.24 -1.16", "Si 1.99 1.16 -1.15", "Si 0.02 0.10 -2.73", "Si -1.87 -1.02 -4.13", "Si -1.88 -3.17 -2.60", "Si -3.72 0.03 -2.60", "Si 1.86 3.28 -2.63", "Si -1.85 3.31 -2.60", "Si 0.00 2.23 -4.09", "Si 0.01 6.60 -2.63", "Co 1.81 -0.99 -1.74", "Co -0.02 8.75 -1.94"]}, "run_times": ["the ground state of a slab in VASP, in PBEsol and then RPBE and then r²SCAN (91 atoms): 1,648 s on 16 vCPUs (AMD EPYC).", "a core hole of a slab in VASP, in PBEsol and then RPBE and then r²SCAN, 7 runs (91 atoms): 916 to 2,084 s each on 16 vCPUs (AMD EPYC, Intel Xeon)."]}